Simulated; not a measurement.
{"formula": "Ba(O2)3", "space_group": "C2/c", "property": "surface energy and band edges", "of": {"face": "(2 2 -1)", "terminations": ["O, with half a plane of O at 0.09 Å, half a plane of O at 0.37 Å and BaO at 0.66 Å beneath it as cut", "O, with half a plane of O at 0.09 Å, 2 O at 0.22 Å, half a plane of O at 0.36 Å and BaO at 0.66 Å beneath it as cut"]}, "method": {"name": "r²SCAN on a slab", "program": "dft", "known_error": "Magnets with a gap are untested, and on ten faces of other crystals ionisation energies were on average 0.8 eV too low in r²SCAN and 0.4 eV off in HSE06, and up to 1.7 and 1.1 too low."}, "notes": ["The band edges given are the crystal's own.", "The surface stress is rough: in our test on one face of a metal, it went from 0.8 to 1.9 N/m with the mesh and the thickness.", "The moments are sizes, for each element's outermost atoms, however deep those lie. Each is within a sphere whose radius is about 0.4 of its atom's shortest bond, so a change in that bond at the face changes the value by that alone.", "The cut isn't flat, but goes round some atoms.", "The cut breaks 12.7 Ba–O (2.67 to 3.07 Å) bonds per nm², for the two new faces together.", "The slab's two sides differ, so its energy and stress are their means, and any pair of numbers is in the order of the terminations.", "The slab's atoms weren't shaken in DFT, so any distortion that orders the orbitals at the face may have been missed. In our tests with a U on six faces whose ions have a choice of orbitals, shaking lowered two surface energies, by 12 and 23%.", "The slab is bare and stoichiometric. A learned potential (PET-OMat) chose its cut and starting positions, from which r²SCAN relaxed it, with its middle held. A reconstruction may have been missed.", "The remaining notes are on the crystal's structure and ground state.", "Where the moments lie on non-metals, the gap in r²SCAN can be far narrower than a hybrid functional's.", "r²SCAN can choose the wrong magnetic order, or give one to a crystal that really has none."], "caution": "Some of these results are doubtful; see the notes after them.", "structure": {"cell": {"a": 9.587, "b": 5.94, "c": 8.001, "beta": 91.49}, "sites": [["Ba", "4e", 0, 0.2202, 0.25], ["O", "8f", 0.0429, 0.4344, 0.9582], ["O", "8f", 0.1601, 0.0601, 0.533], ["O", "8f", 0.2083, 0.1531, 0.6643]], "relaxed_in": "r²SCAN", "starting_structure": "a calculated one from the Materials Project", "slab": {"atoms": 112, "thickness_A": 19.3, "surface_cell": {"a": 5.64, "b": 16.85, "gamma": 82.6}}}, "values": {"mean_surface_energy_J_per_m2": 0.18, "ionisation_energy_eV": [4.85, 4.95], "electron_affinity_eV": [4.37, 4.48], "work_function_eV": [4.66, 4.76], "mean_tensile_surface_stress_averaged_over_directions_N_per_m": 0.2, "outer_atoms_move_out_from_slab_middle_A": [{"O": 0.06}, {"O": 0.0}], "moment_within_spheres_of_topmost_atoms_μB": [{"O": 0.52}, {"O": 0.52}], "their_moment_within_spheres_in_the_crystal_μB": [{"O": 0.44}, {"O": 0.44}]}, "ground_state": {"method": "r²SCAN", "program": "dft", "energy_above_hull_meV_per_atom": 76, "magnetic_order": "ferromagnetic"}, "notes_on_the_results": {"notes": ["Relaxing moves O atoms by up to 2.0 Å, so the values are of a face that has rearranged, and may no longer end as it was cut.", "A thinner slab gives 0.19 J/m² at the end of its relaxation, but 0.21 in its final run, which may be in another state of its spins or orbitals.", "The slab was started in the crystal's magnetic order, and no other was tried, but the spins of some O atoms near a face turned over.", "The slab has no gap. That may be because its faces have states of their own or charge passes between them, but also because its d or f electrons have filled other orbitals than in the crystal, so all its values are doubtful.", "A calculation of the band edges in HSE06 failed.", "Another cut of this face, which the learned potential puts about as low or lower, wasn't calculated to the end or failed a check.", "The remaining notes are on the crystal's structure and ground state.", "Another structure of this formula, one from the Materials Project in space group Pbca, lies 5 meV per atom below the crystal."]}, "run_times": {"this_property": ["The learned potential PET-OMat, first guess at the structure, which DFT may not use (14 atoms): 15 s on 4 vCPUs (Intel Xeon).", "The learned potential PET-OMat, screening and relaxations of candidate slabs, 4 runs: from 2.5 min (at most 96 atoms, 1 face) to 13 min (at most 96 atoms, 15 faces) on 16 vCPUs (Intel Xeon), summing to 24 min.", "r²SCAN relaxation in a fixed cell, 13 runs (spin-polarised, cell with vacuum): from 10 min (42 atoms, 12 k-points, 13 steps) to 2.7 h (98 atoms, 20 k-points, 16 steps) on 16 vCPUs, summing to 16 h.", "r²SCAN relaxation in a fixed cell, 4 runs (spin-polarised, cell with vacuum): from 3.4 h (112 atoms, 21 k-points, 37 steps) to 5.5 h (112 atoms, 21 k-points, 29 steps) on 32 vCPUs (AMD EPYC), summing to 18 h.", "r²SCAN single point, 11 runs (spin-polarised): from 18 s (14 atoms, 140 k-points) to 40 min (112 atoms, 10 k-points, cell with vacuum) on 16 vCPUs, summing to 2.1 h.", "r²SCAN single point, 9 runs (spin-polarised, cell with vacuum): from 13 min (70 atoms, 40 k-points) to 2.3 h (112 atoms, 40 k-points) on 32 vCPUs, summing to 8.9 h.", "r²SCAN relaxation in a fixed cell, unconverged, 4 runs (70 atoms, spin-polarised, cell with vacuum): from 89 min (9 k-points, 50 steps) to 3.7 h (20 k-points, 50 steps) on 16 vCPUs (AMD EPYC), summing to 11 h.", "r²SCAN relaxation in a fixed cell, with its SCF unconverged (70 atoms, 9 k-points, spin-polarised, cell with vacuum, 4 steps): 26 min on 16 vCPUs (Intel Xeon).", "r²SCAN single point with band energies, 2 runs (spin-polarised, cell with vacuum): 20 min (98 atoms, 42 k-points, bands at 17 k-points) and 80 min (112 atoms, 40 k-points, bands at 22 k-points) on 32 vCPUs (AMD EPYC).", "r²SCAN single point with band energies, 2 runs (14 atoms, bands at 1 k-point, spin-polarised): 11 s (36 k-points) and 17 s (75 k-points) on 4 vCPUs (AMD EPYC).", "HSE06 single point with band energies (14 atoms, 36 k-points, bands at 4 k-points, spin-polarised): 2.0 min on 16 vCPUs (AMD EPYC).", "HSE06 single point, unfinished (70 atoms, 8 k-points, spin-polarised, cell with vacuum): 5.1 h on 32 vCPUs (AMD EPYC).", "Together these used 1563 vCPU-hours.", "These runs were for 6 cuts of its faces together."]}}